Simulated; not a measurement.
{"formula": "N2TeSe2", "space_group": "C2/m", "property": "large polarons", "method": {"name": "r²SCAN+rVV10, by Fröhlich's model and Feynman's solution of it, from the band masses, the Born charges and the vibrations at Γ, with the response to a field in r²SCAN", "program": "dft", "known_error": "In our tests on six simple semiconductors and halides, the electrons' coupling lay within 20% of the value that follows from measurements in five (listed by Devreese, arXiv:cond-mat/0004497) and was half of it in CuCl (whose measured phonon we took from memory), and holes, edges of d or f bands and compounds of Pb, Bi or Po weren't tested."}, "notes": ["Spin–orbit coupling is left out. Where an edge is made of the levels of Te or Se, other than s levels, it can change that carrier's mass severalfold, and the other values change with the mass.", "Masses are in electron masses, at the polar phonons' energy from each band edge, and α is the Fröhlich coupling. The model leaves out short-range forces, which can trap a carrier whatever its α.", "Here k is in the reciprocal vectors of the cell that is given.", "The remaining notes are on the crystal's structure and ground state.", "Without spin–orbit coupling, a narrow gap in r²SCAN+rVV10 of a compound of Sb, Te, Hg or Tl can be too wide as well as too narrow.", "With spin–orbit coupling a gap in r²SCAN+rVV10 is usually too narrow, so it needn't be nearer the real one than the gap without."], "caution": "Some of these results are doubtful; see the notes after them.", "values": {"electron_frohlich_coupling": 1.31, "electron_polaron_binding_meV": 25, "electron_polaron_mass_m_e": 0.28, "hole_frohlich_coupling": null, "hole_polaron_binding_meV": null, "hole_polaron_mass_m_e": null, "mean_longitudinal_polar_phonon_meV": 20}, "structure": {"cell": {"a": 6.804, "b": 3.933, "c": 10.705, "beta": 115.6}, "sites": [["N", "4i", 0.4481, 0.5, 0.5273], ["Te", "2a", 0, 0, 0], ["Se", "4i", 0.4502, 0, 0.1717]], "relaxed_in": "r²SCAN+rVV10", "starting_structure": "a calculated one from the Alexandria database"}, "ground_state": {"method": "r²SCAN+rVV10", "program": "dft", "energy_above_hull_meV_per_atom": 33, "magnetic_order": "none"}, "notes_on_the_results": {"notes": ["ε∞ is 10.82 and ε₀ is 71.9, and 1/ε∞ − 1/ε₀, as a mean over directions, is 0.0846. The longitudinal polar modes that screen most lie between 16 and 23 meV.", "Electrons, at the zone-boundary point k = (0, 0, 0.5): the conductivity mass is 0.20, and α uses ⟨√m⟩² = 0.26. Summed over the polar modes, α is 1.31, and with a mean phonon of 19 meV the length √(ħ/2mω) is 28.1 Å. The polaron is bound by 25.0 meV, and its mass is 0.28. With the band's anisotropy, the coupling is taken to add to the polaron's mass as α = 1.71 would in a round band. By direction and band, the masses run from about 0.13 to 2.4 or more, so one mass stands for them only roughly. At 0.33 Å⁻¹ from this edge the band is still within 0.02 eV of it, where even the heaviest fitted mass would put it 0.17 eV away. So the band is flatter along that way than the model takes it to be, or has another valley there, and these carriers' values are rough.", "Holes, at a point near k = (0.29, 0.1, −0.2): the conductivity mass is 0.79, and α uses ⟨√m⟩² = 1.1. Summed over the polar modes, α is 2.65, and with a mean phonon of 19 meV the length √(ħ/2mω) is 13.6 Å. The polaron is bound by 51.8 meV, and its mass is 1.6. With the band's anisotropy, the coupling is taken to add to the polaron's mass as α = 3.21 would in a round band. By direction and band, the masses run from about 0.45 to 10 or more, so one mass stands for them only roughly. None of these numbers for the holes counts as a value, since in r²SCAN+rVV10 another valley at a point near k = (0, 0.2, 0), or a flat stretch of the band, lies within 0.05 eV of their edge, and the model leaves that out.", "The lowest vibration at Γ, at 24 cm⁻¹, is too near zero to tell whether the crystal would distort.", "With so narrow a calculated gap, ε∞ and a light band's mass can be far off, and the polarons' values with them.", "The remaining notes are on the crystal's structure and ground state.", "The crystal's relaxation moved far from the starting structure."]}, "run_times": {"this_property": ["r²SCAN+rVV10 finite-difference Γ-point phonons with their ground state, 2 runs (5 atoms): 74 s (192 k-points) and 2.3 min (672 k-points) on 16 vCPUs (Intel Xeon).", "r²SCAN DFPT permittivity and Born charges with their ground state (5 atoms, 192 k-points, 400-point k-mesh for the density and further k-points of its own for the field's response): 53 s on 16 vCPUs (AMD EPYC).", "r²SCAN+rVV10 single point with band energies, 4 runs (5 atoms, 192 k-points): from 7 s (bands at 1 k-point) to 11 s (bands at 17 k-points) on 4 vCPUs (Intel Xeon), summing to 35 s.", "r²SCAN+rVV10 single point with band energies (5 atoms, 192 k-points, bands at 393 k-points): 5 s on 16 vCPUs (AMD EPYC).", "Together these used 75 vCPU-minutes."]}}